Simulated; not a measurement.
{"formula": "Sr2CuReN4", "space_group": "P2_1/m", "property": "refractive index and optical absorption", "method": {"name": "r²SCAN by independent particles, moved to HSE06's gap, without excitons, local fields, phonons or spin–orbit coupling", "program": "dft", "known_error": "In our tests on 54 crystals with direct gaps over 1.2 eV, it missed the refractive index measured below the gap by 3% on average, while Abbe numbers were about a quarter too high, and absorption near the edge was often only half the measured."}, "notes": ["If p, d or f levels of Re form a band edge, spin–orbit coupling mixes them, which can brighten a weak or forbidden transition, though not one that parity forbids, and can shrink the spread between polarisations.", "The onsets share the error of HSE06's gap. In our tests on nine compounds of Cu with an early transition metal, HSE06 was usually too wide, by 0.3 eV on average, and in two such oxides of Ag it was within 0.25.", "Coordinates of k are in the reciprocal axes of the conventional cell."], "caution": "Some of these results are doubtful; see the notes after them.", "values": {"refractive_index_at_long_wavelengths": 2.59, "electronic_permittivity": 6.7, "refractive_index_at_589_nm": 2.87, "refractive_index_at_589_nm_by_polarisation": {"along a": 2.77, "perpendicular to the ab plane": 2.9, "along b": 2.95}, "birefringence_at_long_wavelengths": 0.137, "birefringence_at_589_nm": 0.182, "abbe_number": null, "onset_of_direct_absorption_at_1_per_μm_eV": 2.03, "onset_above_band_gap_eV": 0.24, "onset_of_direct_absorption_at_10_per_μm_eV": 2.95, "direct_absorption_at_589_nm_per_μm": 1.7, "efficiency_of_an_ideal_solar_cell_0.5_μm_thick_by_direct_absorption_percent": 17.9}, "structure": {"cell": {"a": 6.254, "b": 5.833, "c": 7.124, "beta": 109.11}, "sites": [["Sr", "2e", 0.1844, 0.25, 0.4177], ["Sr", "2e", 0.2683, 0.25, 0.9412], ["Cu", "2e", 0.6625, 0.25, 0.3762], ["Re", "2e", 0.7179, 0.25, 0.7964], ["N", "2e", 0.8964, 0.25, 0.0513], ["N", "2e", 0.9001, 0.25, 0.6319], ["N", "4f", 0.4674, 0.5031, 0.2497]], "relaxed_in": "r²SCAN", "starting_structure": "a guess, made by putting other elements into another crystal's structure, and relaxing or resizing it with learned potentials"}, "ground_state": {"method": "r²SCAN", "program": "dft", "energy_above_hull_meV_per_atom": 0, "magnetic_order": "none"}, "notes_on_the_results": {"notes": ["Every transition is moved up by 0.85 eV, which makes the least direct gap 1.98 eV, as in HSE06. The band gap in HSE06 is 1.79 eV, and without phonons nothing is absorbed between the two.", "The transition across r²SCAN's least direct gap, at a point near k = (0.22, 0, 0.04), is weak: its Kane energy 2|p|²/m is 0.12 eV, as a mean over polarisations. The first transition at that point whose mean Kane energy is 1 eV or more lies 2.89 eV higher.", "Some polarisation reaches 1 per μm at 1.98 eV, and at 2.50 eV all of them do, a spread of 0.51 eV. The first polarisation lies along b and the last at 29° from a, 90° apart.", "Up to 9 eV, the mean ε₂, smoothed by 0.1 eV, has a peak of 8.4 at 4.2 eV.", "Light of 589 nm lies above the direct gap, so the index there is the real part of a complex one, which we haven't tested and which can change fast with the wavelength. The mean index rises by 0.1712 from 656 to 486 nm, for an Abbe number of 10.9, which doesn't count, since the crystal absorbs at or near those wavelengths.", "Sunlight (AM1.5G) offers 19.9 mA/cm² above the band gap of 1.79 eV, of which a film 500 nm thick on a mirror, with no reflection at its front, absorbs 13.1 by direct transitions. With only the radiative loss of a perfect absorber with that gap, a film's efficiency would be 17.9%.", "The remaining notes are on the crystal's structure and ground state.", "At its size, the gap in r²SCAN is typically 20 to 40% too narrow, by our tests, and can be under half the real one."]}, "run_times": {"this_property": ["HSE06 single point with band energies (16 atoms, 80 k-points, bands at 5 k-points): 55 s on 16 vCPUs (Intel Xeon).", "r²SCAN single point with independent-particle optics (16 atoms, 150 k-points, 75-point k-mesh for the optics, 156 bands, k·p interpolation between the k-points): 45 s on 16 vCPUs (Intel Xeon).", "r²SCAN single point with independent-particle optics (16 atoms, 150 k-points, 1 k-point for the optics, 52 empty bands): 31 s on 16 vCPUs (Intel Xeon).", "Together these used 35 vCPU-minutes."]}}